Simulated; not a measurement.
{"formula": "La2MgGa7", "space_group": "P-4m2", "property": "optical response and colour of a metal", "method": {"name": "r²SCAN", "program": "dft", "known_error": "In our tests on 21 metals, its reflectance near 633 nm missed the measured one by 4 percentage points in the median, but by 19 to 28 in copper, TiN and AuAl₂, and in an earlier test by 38 in VN."}, "notes": ["The spectrum is that of independent particles, without local fields or spin–orbit coupling. The free electrons' damping isn't calculated, but taken as 0.1 eV. The transitions between bands are smeared by 0.1 eV, and their lifetimes, which would smooth peaks and dips, are left out.", "A reflectance is a flat surface's at normal incidence, and the colour is that of its mirror reflection in daylight. They and ε are means over polarisations. The film is free-standing and has that mean ε, and the sunlight is AM1.5G. The sphere is far smaller than the wavelength, and a value for a range is a mean over photon energy. The dip is the lowest clear local minimum from 390 to 750 nm, and its place is only rough.", "r²SCAN misplaces the f levels of La, so the transitions from or to them are unreliable.", "The lowest plasmon is taken as the first energy at which ε₁ rises through zero with an ε₂ under 2, or under 5 if that zero is sharp. The strongest peak of energy loss can lie far higher. Over 8 eV ε₁ often grazes zero, so the plasmon can be many eV wide, and another zero could have counted. Its energy hasn't been tested against measurement."], "structure": {"cell": {"a": 4.391, "c": 10.779}, "sites": [["La", "2g", 0, 0.5, 0.2591], ["Mg", "1a", 0, 0, 0], ["Ga", "1b", 0.5, 0.5, 0], ["Ga", "1c", 0.5, 0.5, 0.5], ["Ga", "1d", 0, 0, 0.5], ["Ga", "2g", 0, 0.5, 0.6281], ["Ga", "2g", 0, 0.5, 0.8582]], "relaxed_in": "r²SCAN", "starting_structure": "a calculated one from the Alexandria database"}, "values": {"unscreened_plasma_energy_of_free_electrons_eV": 4.17, "least_unscreened_plasma_energy_over_polarisations_eV": 4.11, "polarisation_of_plasmon_and_onset": "none, as they are those of the mean ε", "lowest_plasmon_eV": 13.34, "interband_onset_eV": null, "reflectance_percent": {"450 nm": 61, "550 nm": 60, "633 nm": 59, "650 nm": 59}, "permittivity_at_633_nm": {"ε1": 0.22, "ε2": 28}, "dip_in_reflectance": {"wavelength_nm": 720, "reflectance_percent": 58}, "interband_ε2": {"0.5 eV": 83, "0.75 eV": 50, "1 eV": 37, "1.25 eV": 34, "1.5 eV": 30, "2 eV": 28, "3 eV": 19, "5 eV": 7.3}, "colour_CIELAB": {"L*": 82, "a*": 0, "b*": -1, "C*": 1}, "sunlight_absorbed_by_an_opaque_piece_percent": 37, "daylight_through_a_10_nm_film_percent": 16, "width_of_hyperbolic_range_eV": 0.0, "absorption_of_a_small_sphere_in_water_um2_per_um3": {"400 to 700 nm": 11, "700 to 1350 nm": 4.5}, "mean_interband_ε2_from_800_to_2500_nm": 43}, "ground_state": {"method": "r²SCAN", "program": "dft", "energy_above_hull_meV_per_atom": 21, "magnetic_order": "none"}, "notes_on_the_results": {"notes": ["The free electrons' plasma energy is 4.17 eV (4.2 across c and 4.1 along c). The mean ε₁ first rises through zero at 1.68 eV, but with an ε₂ of 27 that is too damped to count as a plasmon. The lowest zero that is sharp, or has little loss, is the plasmon at 13.34 eV.", "The mean ε₂ of the transitions between bands is already over 1 at 0.3 eV, the lowest energy that is looked at, so no onset is given. A clear window, in which it stays under 1 just above the plasmon, is looked for only where the plasmon lies under 5 eV.", "At 633 nm, by axis, ε is 0.98 + 29i across c and −1.3 + 27i along c.", "The absorption of a small sphere of it in water has no strong, clear peak between 0.5 and 5 eV, but rises to 66 μm² per μm³ by 5 eV. The sphere's plasmon needs ε₁ near −3.5 and a small ε₂.", "From 1.68 eV to 2.01 eV, ε₁ is negative for one polarisation and positive for another. But to count as hyperbolic it has to be larger in size than ε₂ in both, and no such range is 0.05 eV wide. Within that stretch it comes nearest at 1.93 eV, where ε is 1.3 + 29i across c and −1.2 + 27i along c."]}, "run_times": {"this_property": ["r²SCAN single point with independent-particle optics (10 atoms, 294 k-points, 147-point k-mesh for the optics, 147 bands, k·p interpolation between the k-points): 82 s on 4 vCPUs (AMD EPYC)."]}}